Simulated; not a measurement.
{"material": "amorphous Ge₃₁Si₉Te₄₃S₁₇", "nominal_atomic_percent": {"Ge": 31.0, "S": 17.0, "Si": 9.0, "Te": 43.0}, "how_its_cells_were_made": "A learned potential (a NEP) cooled 6 melts of about 100 atoms (starting temperature 1200 K) at 0.7 K/ps, under 0.3 GPa, and another, PET-MAD, annealed them. VASP, in r²SCAN+rVV10 without spin, then relaxed each glass's atoms and volume at 0 K. The melts were cooled under a load, which was chosen to bring six trial glasses near their measured densities. So fast a quench leaves more disorder than a real glass has, and the composition may really crystallise or unmix.", "cell": "Number 3 of 6. One cell's values scatter about the glass's.", "atoms_in_the_cell": {"Ge": 31, "S": 17, "Si": 9, "Te": 43}, "structure": {"method": "A learned potential's quench, last relaxed in r²SCAN+rVV10 by our DFT code.", "cubic_cell_side_angstrom": 14.631, "positions_angstrom": {"Ge": [[3.64, 3.36, 9.65], [11.79, 10.18, 3.71], [6.28, 11.44, 11.74], [9.95, 9.95, 2.13], [11.3, 5.85, 10.36], [8.91, 2.0, 1.1], [8.66, 4.29, 14.51], [4.95, 9.32, 11.05], [1.1, 11.31, 2.82], [10.72, 10.1, 5.92], [2.21, 13.35, 5.98], [7.46, 6.0, 11.07], [5.63, 3.01, 2.53], [8.81, 7.25, 7.39], [3.7, 11.48, 5.66], [2.03, 7.66, 9.3], [12.54, 3.92, 11.67], [12.14, 8.05, 9.31], [10.58, 13.2, 0.49], [4.74, 3.9, 13.73], [5.41, 6.1, 5.94], [9.05, 9.08, 11.4], [12.88, 7.63, 0.95], [14.13, 10.56, 6.56], [5.93, 13.03, 7.96], [1.83, 2.91, 1.46], [5.18, 0.51, 11.32], [1.87, 6.28, 13.89], [4.04, 5.99, 12.53], [13.24, 3.9, 2.79], [2.37, 4.81, 2.91]], "S": [[1.93, 3.25, 8.19], [0.23, 14.24, 11.17], [3.44, 14.06, 10.07], [13.41, 4.78, 7.7], [12.56, 0.99, 13.48], [1.6, 13.51, 14.35], [0.8, 5.91, 10.37], [13.99, 1.54, 6.66], [11.02, 2.08, 7.8], [1.68, 6.59, 7.22], [11.19, 14.14, 10.92], [8.75, 8.01, 2.21], [10.34, 2.96, 11.64], [3.24, 0.62, 6.57], [5.32, 2.07, 8.72], [13.25, 12.16, 13.06], [13.65, 2.45, 10.19]], "Si": [[0.82, 5.09, 8.43], [0.63, 12.71, 12.6], [11.98, 1.55, 5.95], [10.74, 1.06, 12.36], [12.96, 14.04, 12.09], [3.11, 12.01, 14.02], [7.74, 7.96, 4.08], [13.04, 2.72, 8.22], [4.34, 0.17, 8.32]], "Te": [[7.06, 3.46, 12.44], [14.47, 1.59, 2.46], [7.57, 12.94, 9.98], [8.14, 9.94, 5.58], [8.65, 12.17, 2.09], [2.2, 10.89, 11.94], [10.95, 13.94, 4.95], [7.44, 1.29, 3.15], [11.36, 9.54, 14.63], [3.96, 1.43, 1.26], [11.05, 10.2, 10.26], [3.19, 2.36, 12.03], [9.15, 5.03, 8.96], [3.36, 10.57, 1.42], [7.22, 13.41, 5.73], [3.08, 6.86, 1.53], [11.28, 3.49, 4.49], [8.74, 0.15, 13.69], [8.09, 5.69, 5.21], [11.75, 5.25, 1.03], [13.16, 12.38, 3.4], [5.3, 13.21, 13.55], [7.19, 8.76, 9.62], [0.6, 4.0, 14.1], [4.65, 10.75, 7.93], [11.51, 7.68, 6.73], [14.39, 9.43, 9.11], [0.47, 12.74, 7.72], [1.84, 9.78, 4.94], [1.86, 13.78, 3.44], [13.44, 8.2, 3.48], [6.7, 5.13, 1.46], [11.19, 12.19, 7.37], [5.49, 12.17, 3.89], [9.91, 6.8, 12.45], [11.04, 0.75, 2.07], [0.28, 5.18, 4.37], [4.19, 3.88, 4.59], [8.28, 10.68, 13.27], [5.64, 7.93, 13.26], [5.24, 8.07, 4.11], [14.6, 8.1, 13.67], [4.58, 5.8, 9.84]]}}, "density": {"method": "The volume that VASP's r²SCAN+rVV10 gave after the learned potential's quench.", "known_error": "It was about 4% under the measured density in 32 chalcogenide glasses and films.", "g_per_cm3": 4.53}, "thermal_conductivity": {"method": "Calculated by the harmonic theory of Allen and Feldman, in r²SCAN+rVV10 without spin, by our plane-wave PAW DFT code. That relaxed the cell's atoms again at its volume, to 0.003 eV/Å, and found its force constants by perturbation theory, at 300 eV and Γ. They were interpolated to 4×4×4 wavevectors. The long-ranged forces of the Born charges are left out in this cell, where the filled and empty levels at that k-point, which may be a defect's, lie within 0.5 eV, and the levels there are smeared by 0.05 eV. A mode's diffusivity sums its couplings to the others by the heat flux, and we gave that sum's delta function a Gaussian's standard deviation of 0.41 meV, which is four spacings of the lower half of the modes. The modes have Bose–Einstein statistics, and the structure is frozen at every temperature. Anharmonicity, the long free paths of sound waves, any electrons' heat and a film's interfaces are left out.", "known_error": "It usually reads low, and it failed its check on changes. For about 35 chalcogenide glasses and films at room temperature, it gave a median of about 0.75 of the measured value, and 0.6 to 1.15 for eight in ten. Most bulk selenides read about 0.7, as did Ge₂Sb₂Te₅, the best-measured film, while one laboratory's films and two Te-rich glasses mostly read high. It followed the changes among bulk Ge–Ga–Se glasses, but among like tellurides it did worse than assuming none. Other temperatures are unchecked, and many such glasses soften or crystallise below 600 K.", "at_300_k_w_per_m_k": 0.133, "along_x_y_and_z_at_300_k_w_per_m_k": [0.145, 0.14, 0.114], "by_temperature_w_per_m_k": {"100 K": 0.123, "150 K": 0.129, "200 K": 0.131, "250 K": 0.132, "300 K": 0.133, "400 K": 0.134, "500 K": 0.134, "600 K": 0.134}}, "run_times": ["r²SCAN+rVV10 relaxation, perturbation theory and Allen–Feldman sums in our DFT code (100 atoms): 883 s on 16 vCPUs (AMD EPYC)."]}